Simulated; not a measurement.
{"property": "core-level binding energies and their shifts (XPS)", "molecule": "SrCp2", "molecule_name": "bis(cyclopentadienyl)strontium", "structure_from": "One conformer of a single free molecule, which r²SCAN+rVV10 in our DFT code relaxed from the learned potential OrbMol's. Some such vapours are largely dimers, and some of these compounds may never have been made.", "series": ["Core levels of the compounds MCp2, as free molecules, changing the central atom M"], "definition": "A binding energy is the energy that takes one electron out of that atom's core shell, with the other electrons relaxed and the nuclei held, as in the main line of an X-ray photoelectron spectrum (XPS). It counts from the vacuum level. A shift is this line less the other, so that a positive one is a higher binding energy. Its initial-state part is the change in the depth of the shell's Kohn–Sham level without a hole, and its final-state part is the rest, which is negative where the hole is better screened. Satellites, multiplets and vibrations are left out.", "method": "Plane-wave PAW DFT in VASP 6.6.1, in r²SCAN, HSE06, RPBE and PBEsol, all on that one structure, with a cutoff of 450 eV, real-space projectors, Gaussian smearing of 0.05 eV and a cube 17 Å wide, with the Coulomb kernel cut off. The PAW files are Sr_sv, C and H. Each energy is the difference of two self-consistent total energies, with and without the hole (ΔSCF). The hole is spherical and has no spin, and the rest of the core is frozen. The runs have no spin. The electron leaves the molecule. With a hole the bands' fillings are held, with few or no empty bands, so VASP's warnings of too few bands and of their order are expected. The energy is minimised until a step gains under 3 meV, or for at most 40 steps (twice, if those still gain over 30), in PBEsol from the ground state's orbitals, and then in each other functional from the last one's. That aims at the state which grows out of the ground state, though where the hole pulls an empty level down, electrons can drift into it. Charges are Bader's, from critic2, and count the hole's own. They're only a rough guide to a shift, since a hole makes its atom's basin swell, and the border between two atoms of one element moves easily.", "scale": "The calculation gives only differences, so each functional is made to match one measured line of each element, which no shift depends on: Sr 3d5/2 at 134.2 eV from the Fermi level in strontium (as given by the X-Ray Data Booklet), with HSE06 made to match r²SCAN on SrCp2 gas instead; C 1s at 290.84 eV in CH4 gas (as given by Wang and Chong, 2025). ", "known_errors": "Our lab check was on free molecules. r²SCAN missed 90 measured shifts between two gases or two atoms of one by 0.14 eV on average, or 7% of their mean size (HSE06 by 0.16 eV, RPBE by 0.21 eV and PBEsol by 0.17 eV), and by 0.8 at most, and had the right sign in 86 of the 86 of 0.2 eV or more. That met our own marks. It didn't cover all of this molecule's elements. The scale of Sr is set in a metallic crystal, and carries over to other materials less well. On such scales r²SCAN's binding energies of gases were off from measurements by -0.1 to +0.1 eV for Sn, -1.2 to -0.3 eV for Ti, -1.1 to -0.3 eV for Cr, +0.3 to +0.4 eV for Fe and +0.2 to +0.9 eV for Co (at most 0.3%), and no other element was tested. A distance between such a line and another element's has that error too, and shifts between like compounds should be surer. On the molecules by which we chose the PAW files, r²SCAN's shifts differed on average from those of all-electron PySCF, whose whole core relaxes, by 0.07 eV for Sr (7%; 3 molecules; 0.01 eV in the final-state part alone) and 0.05 eV for C (1%; 10 molecules; 0.03 eV in the final-state part alone). A line also depends on its structure: bonds 0.02 Å shorter moved one molecule's Hf 4f by 0.22 eV.", "lines": [{"line": "Sr 3d5/2", "atom": "Sr1", "which_is": "Sr bonded to 10 C", "atoms_like_it_with_itself": 1, "bond_lengths_ang": {"C": "2.77 to 2.79"}, "binding_energy_eV": {"r²SCAN": 139.68, "HSE06": 139.68, "RPBE": 139.68, "PBEsol": 139.71}, "in_r²SCAN": {"bader_charge_without_and_with_the_hole_e": [1.53, 1.97]}}, {"line": "C 1s", "atom": "C2", "which_is": "C bonded to H, 2 C and Sr", "atoms_like_it_with_itself": 10, "bond_lengths_ang": {"H": [1.08], "C": [1.41, 1.41], "Sr": [2.78]}, "binding_energy_eV": {"r²SCAN": 289.48, "HSE06": 289.53, "RPBE": 289.41, "PBEsol": 289.61}, "shifts": [{"from": "free CH4's C bonded to 4 H", "eV": {"r²SCAN": -1.36, "HSE06": -1.31, "RPBE": -1.43, "PBEsol": -1.23}, "initial-state_part_in_r²SCAN_eV": 0.13, "final-state_part_in_r²SCAN_eV": -1.49}], "in_r²SCAN": {"bader_charge_without_and_with_the_hole_e": [-0.26, -1.27], "range_of_the_like_atoms'_initial-state_shifts_from_this_one_eV": [-0.03, 0.03]}}], "agreement_of_the_functionals": {"shifts_whose_sign_they_agree_on": 1, "shifts_whose_sign_they_disagree_on": 0, "their_mean_span": "0.20 eV, or 15% of the shifts' mean size"}, "structure": {"about": "In Å. The atoms with lines are numbered.", "atoms": ["Sr1 0.00 0.00 0.00", "C2 0.38 -0.14 2.75", "C 0.60 0.34 -2.70", "C 1.73 0.82 -2.00", "C 1.36 2.01 -1.34", "C 0.00 2.27 -1.62", "C -0.47 1.23 -2.46", "H 0.57 -0.53 -3.34", "H 2.72 0.38 -2.01", "H 2.02 2.64 -0.75", "H -0.57 3.13 -1.29", "H -1.46 1.17 -2.89", "C 0.13 -2.18 1.73", "C -0.55 -1.18 2.47", "C 1.62 -0.51 2.19", "C 1.47 -1.76 1.56", "H -0.29 -3.12 1.41", "H -1.57 -1.22 2.81", "H 0.18 0.74 3.34", "H 2.54 0.06 2.26", "H 2.25 -2.32 1.07"]}, "run_times": ["the ground state of a molecule in VASP, in PBEsol and then RPBE and then r²SCAN and then HSE06 (21 atoms): 214 s on 16 vCPUs (AMD EPYC).", "a core hole of a molecule in VASP, in PBEsol and then RPBE and then r²SCAN and then HSE06, 2 runs (21 atoms): 206 to 228 s each on 16 vCPUs (AMD EPYC)."]}